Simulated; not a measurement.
{"material": "amorphous SiO₂/largely crystalline HfO₂ with an oxide layer of 75% Ge and 25% Ce", "family": "dipole layers between amorphous silica and largely crystalline hafnia", "design": {"dopant": "Ge", "codopant": "Ce", "share": 25}, "added_cations_1e14_per_cm2": {"Ce": 1.81, "Ge": 5.44}, "method": "Learned potentials made this structure. NEP89 quenched the two films, and PET-MAD relaxed them, and then, with every mass set to 25 u, melted the middle of the stack at 5000 K, held it at 3200 K for 4.5 ps, cooled it to 1400 K in 9 ps and then to 100 K, and relaxed it. r²SCAN at 500 eV (PAW, Γ point, dipole correction) then relaxed it for up to 12 steps, towards 0.12 eV/Å. Atoms tagged 0 stayed where the potentials put them, and those tagged 2 moved as one body. The undoped stacks' and crystalline oxides' values were calculated beforehand in the DFT code, with the same PAW files. A threshold shift is the vacuum step of a blank, which is the same stack with a layer of HfO₂, less this stack's.", "check_against_measurements": "This method missed its check: for six elements, differences between mean shifts were 0.32 V off, where 0.25 was allowed and predicting no change gives 0.44. That supports a large change's direction, and not its size. The other quantities are unchecked. No measured shift was compared for Ce. No measured shift was compared for Ge.", "limits": "There is no silicon channel, gate metal or fixed charge, and the layer was put at the interface by hand. The potentials have no explicit long-range electrostatics. PET-MAD's energies favour large dipoles more than r²SCAN's do, so it probably exaggerates differences between layers. The slab's free faces can set its gap. The melt's height is fixed by an assumed volume for each oxide, which the added thickness mostly repeats.", "note": "This is one small glass. Its step scatters from glass to glass by 0.6 to 1.2 V, depending on the layer, so only the mean of many is a prediction. A state's shares are as the DFT code divides it among the atoms, and another division would give other shares.", "zero_of_the_shifts": "The blank only adds HfO₂ to HfO₂, which should shift nothing, yet its vacuum step lies 0.26 ± 0.05 V from that of the stack with no layer, for an unknown cause. So the zero of these shifts is unsure by about that much, and those from the blank were mostly more negative than the measured ones.", "threshold_shift_of_all_cells_V": {"mean": -0.281, "standard_error": 0.07, "cells": 121, "mean_from_the_stack_with_no_layer": -0.006}, "r2SCAN": {"vacuum_step_hafnia_less_silica_eV": -1.184, "slab_gap_eV": 1.944, "highest_filled_state_shares": {"O": 0.92, "Si": 0.0, "Hf": 0.04, "Ge": 0.0, "Ce": 0.04}, "lowest_empty_state_shares": {"O": 0.03, "Si": 0.0, "Hf": 0.0, "Ge": 0.0, "Ce": 0.97}, "threshold_shift_V": -0.645, "largest_force_left_eV_per_angstrom": 0.103, "dopants": {"Ce": {"effective_coordination_number": 4.0, "oxygen_bond_angstrom": 2.16, "share_of_its_oxygens_on_Si": 0.29, "share_of_its_oxygens_on_Hf": 0.57}, "Ge": {"effective_coordination_number": 4.09, "oxygen_bond_angstrom": 1.77, "share_of_its_oxygens_on_Si": 0.3, "share_of_its_oxygens_on_Hf": 0.45}}, "Si_O_Si_bridges": 44, "oxygens_on_one_Si": 8, "O_O_bonds": 0}, "structure_from_the_learned_potentials": {"cell_angstrom": [10.5, 10.5, 29.0], "elements": "O O Si O O Si O O O O Si Si O Si O O Si Si Si O Si O O O Si Si O O O O Si Si O O O O Si O O O O O Si O Si Si O Si O O O O Si O O O O O O O O Si O Si Si Si O O Si O O O O O Hf O O O O O O Hf Hf Hf Hf O Hf Hf O O O O O O O Hf O Hf O O O O O O Hf O Hf Hf O O Hf O Hf O O O O O Hf Hf Hf O O Hf O O O Hf O O O Hf Hf O O Hf O O O O Hf Hf O O Ge O O O Ge Ce O O O O O O Ge O O Ge O O O O O Ce Ge Ge", "tags": "100111001101111001110010100101000110100000010100001100010110011111110101211221212111122111112222212112211222112221221111111122221112212212112222111111111111111111111111", "positions_angstrom": [[0.032, 5.48, 11.136], [4.109, 6.675, 7.292], [1.584, 4.051, 7.815], [0.32, 8.165, 13.099], [6.934, 4.509, 10.923], [1.584, 5.481, 10.588], [2.352, 7.379, 5.539], [8.678, 5.124, 7.432], [3.256, 1.467, 10.143], [8.946, 3.548, 9.512], [1.629, 8.667, 6.26], [9.857, 4.705, 12.424], [2.118, 9.831, 12.432], [1.989, 8.359, 9.448], [7.106, 10.403, 12.053], [1.655, 8.47, 7.886], [7.398, 9.168, 8.348], [3.261, 9.107, 13.392], [8.332, 9.561, 11.36], [2.79, 2.796, 12.385], [3.836, 0.393, 6.117], [2.869, 3.189, 7.347], [3.572, 7.536, 13.027], [0.127, 3.354, 7.651], [2.152, 4.103, 13.126], [7.943, 5.652, 6.068], [7.91, 9.407, 5.248], [0.786, 8.849, 10.415], [6.96, 10.434, 7.428], [2.186, 6.823, 9.908], [5.672, 6.67, 7.712], [6.789, 10.482, 5.808], [5.194, 10.15, 5.567], [3.273, 9.334, 9.617], [5.148, 1.766, 11.993], [5.534, 3.272, 6.474], [0.642, 9.294, 11.965], [0.074, 8.82, 5.772], [6.182, 8.06, 8.408], [6.534, 6.389, 6.381], [7.602, 4.289, 5.196], [2.514, 9.981, 5.865], [3.943, 3.288, 6.118], [4.631, 9.928, 13.444], [9.007, 8.393, 5.974], [6.224, 0.896, 11.125], [3.984, 0.674, 7.723], [2.973, 6.073, 6.286], [8.116, 2.613, 7.099], [3.692, 1.853, 5.363], [8.98, 3.392, 12.035], [1.725, 4.343, 9.436], [9.042, 3.619, 7.947], [3.614, 4.779, 5.464], [7.008, 1.477, 5.163], [5.09, 6.289, 11.077], [8.846, 6.849, 5.421], [0.546, 4.085, 13.321], [0.789, 7.117, 15.668], [8.65, 8.45, 7.573], [5.913, 5.393, 8.68], [3.957, 0.266, 9.297], [9.763, 10.197, 11.86], [8.004, 3.322, 10.77], [3.874, 2.506, 11.232], [5.559, 4.986, 10.236], [8.847, 5.667, 13.239], [4.477, 3.776, 10.393], [7.038, 2.917, 5.933], [8.023, 9.62, 9.768], [1.665, 5.462, 7.037], [5.462, 0.15, 9.908], [0.456, 6.007, 23.831], [9.165, 2.353, 19.984], [2.556, 4.23, 19.744], [8.096, 7.748, 21.822], [5.376, 0.753, 22.017], [6.414, 4.302, 18.1], [8.141, 2.496, 23.776], [3.928, 9.562, 19.974], [0.451, 2.507, 23.836], [5.308, 9.404, 18.311], [2.637, 7.688, 19.675], [0.058, 5.938, 18.641], [5.233, 5.976, 18.411], [0.449, 9.51, 23.837], [6.849, 4.247, 23.403], [7.86, 7.765, 19.672], [9.179, 9.634, 20.226], [4.046, 7.715, 18.118], [8.843, 0.018, 17.966], [10.35, 9.922, 15.541], [8.097, 4.245, 21.818], [8.141, 9.493, 23.782], [5.376, 4.252, 22.013], [1.598, 7.758, 23.408], [0.126, 0.755, 22.02], [2.498, 0.747, 19.725], [2.846, 7.764, 21.821], [6.638, 2.552, 19.899], [9.686, 7.922, 18.418], [8.096, 0.744, 21.824], [5.376, 7.756, 22.015], [1.316, 9.253, 19.929], [5.135, 2.634, 18.379], [0.124, 7.757, 22.021], [4.26, 2.503, 22.303], [6.847, 7.748, 23.406], [6.182, 0.818, 18.18], [4.786, 9.893, 16.39], [1.596, 0.757, 23.411], [8.146, 5.992, 23.777], [9.512, 2.502, 22.305], [4.259, 6.005, 16.214], [5.7, 2.501, 23.831], [2.892, 9.509, 23.781], [1.429, 2.505, 19.945], [3.914, 4.318, 18.291], [7.756, 4.284, 19.674], [2.679, 7.525, 16.368], [10.464, 2.659, 18.419], [5.062, 3.086, 15.998], [1.175, 4.236, 18.167], [7.656, 0.762, 19.688], [2.847, 4.256, 21.817], [2.897, 6.008, 23.772], [2.894, 2.511, 23.779], [9.514, 6.002, 22.304], [2.562, 8.992, 14.872], [10.135, 1.936, 16.513], [3.998, 6.064, 20.129], [9.51, 9.504, 22.308], [6.845, 0.748, 23.408], [6.549, 7.75, 18.07], [5.703, 6.001, 23.827], [4.264, 6.004, 22.299], [6.684, 6.049, 19.912], [0.126, 4.252, 22.019], [1.365, 5.947, 20.189], [9.173, 6.046, 20.17], [1.601, 4.255, 23.406], [4.259, 9.505, 22.306], [5.699, 9.501, 23.834], [2.847, 0.762, 21.824], [4.944, 6.475, 12.814], [3.442, 1.256, 18.023], [1.752, 6.838, 18.005], [7.275, 1.93, 10.488], [10.359, 9.568, 18.882], [2.15, 0.42, 16.252], [9.198, 4.35, 18.25], [7.606, 0.667, 15.398], [8.273, 8.004, 11.778], [6.31, 7.258, 13.564], [8.621, 7.987, 14.736], [2.136, 9.213, 17.381], [8.016, 7.192, 13.3], [2.671, 4.296, 14.647], [6.689, 9.472, 19.924], [10.347, 8.268, 14.801], [3.288, 1.314, 14.915], [4.982, 4.908, 13.621], [0.752, 0.622, 18.484], [2.44, 5.233, 11.962], [3.98, 2.486, 20.164], [5.414, 0.772, 14.933], [4.329, 4.496, 15.248], [9.088, 0.544, 16.237]]}, "structure_after_r2SCAN": {"cell_angstrom": [10.5, 10.5, 29.0], "elements": "O O Si O O Si O O O O Si Si O Si O O Si Si Si O Si O O O Si Si O O O O Si Si O O O O Si O O O O O Si O Si Si O Si O O O O Si O O O O O O O O Si O Si Si Si O O Si O O O O O Hf O O O O O O Hf Hf Hf Hf O Hf Hf O O O O O O O Hf O Hf O O O O O O Hf O Hf Hf O O Hf O Hf O O O O O Hf Hf Hf O O Hf O O O Hf O O O Hf Hf O O Hf O O O O Hf Hf O O Ge O O O Ge Ce O O O O O O Ge O O Ge O O O O O Ce Ge Ge", "tags": "100111001101111001110010100101000110100000010100001100010110011111110101211221212111122111112222212112211222112221221111111122221112212212112222111111111111111111111111", "positions_angstrom": [[0.008, 5.505, 11.105], [4.109, 6.675, 7.292], [1.584, 4.051, 7.815], [0.284, 8.249, 12.992], [6.912, 4.535, 10.941], [1.56, 5.518, 10.565], [2.352, 7.379, 5.539], [8.678, 5.124, 7.432], [3.243, 1.518, 10.115], [8.915, 3.571, 9.508], [1.629, 8.667, 6.26], [9.833, 4.745, 12.4], [2.07, 9.924, 12.265], [1.963, 8.394, 9.442], [7.07, 10.431, 12.043], [1.655, 8.47, 7.886], [7.398, 9.168, 8.348], [3.211, 9.222, 13.237], [8.297, 9.61, 11.333], [2.754, 2.862, 12.333], [3.836, 0.393, 6.117], [2.869, 3.189, 7.347], [3.52, 7.623, 12.976], [0.127, 3.354, 7.651], [2.126, 4.166, 13.085], [7.943, 5.652, 6.068], [7.91, 9.407, 5.248], [0.706, 8.895, 10.324], [6.96, 10.434, 7.428], [2.166, 6.87, 9.918], [5.672, 6.67, 7.712], [6.789, 10.482, 5.808], [5.194, 10.15, 5.567], [3.241, 9.371, 9.632], [5.134, 1.841, 11.966], [5.534, 3.272, 6.474], [0.587, 9.376, 11.86], [0.074, 8.82, 5.772], [6.182, 8.06, 8.408], [6.534, 6.389, 6.381], [7.602, 4.289, 5.196], [2.514, 9.981, 5.865], [3.943, 3.288, 6.118], [4.589, 10.015, 13.23], [9.007, 8.393, 5.974], [6.197, 0.93, 11.116], [3.984, 0.674, 7.723], [2.973, 6.073, 6.286], [8.116, 2.613, 7.099], [3.692, 1.853, 5.363], [8.958, 3.425, 12.036], [1.726, 4.37, 9.428], [9.042, 3.619, 7.947], [3.614, 4.779, 5.464], [7.008, 1.477, 5.163], [5.079, 6.362, 11.016], [8.846, 6.849, 5.421], [0.526, 4.125, 13.289], [0.732, 7.284, 15.551], [8.65, 8.45, 7.573], [5.913, 5.393, 8.68], [3.934, 0.293, 9.299], [9.717, 10.284, 11.797], [7.981, 3.348, 10.774], [3.85, 2.564, 11.198], [5.552, 5.027, 10.234], [8.841, 5.728, 13.211], [4.452, 3.837, 10.376], [7.038, 2.917, 5.933], [8.005, 9.672, 9.746], [1.665, 5.462, 7.037], [5.435, 0.175, 9.912], [0.278, 6.248, 23.572], [9.02, 2.593, 19.71], [2.412, 4.488, 19.478], [7.918, 7.99, 21.563], [5.198, 0.994, 21.758], [6.299, 4.552, 17.863], [7.963, 2.738, 23.517], [3.788, 9.81, 19.736], [0.273, 2.749, 23.577], [5.198, 9.627, 18.091], [2.498, 7.942, 19.44], [-0.059, 6.18, 18.36], [5.12, 6.208, 18.196], [0.271, 9.751, 23.578], [6.67, 4.489, 23.144], [7.742, 7.998, 19.414], [9.041, 9.886, 19.961], [3.955, 7.947, 17.912], [8.723, 0.266, 17.699], [10.282, 10.101, 15.339], [7.918, 4.487, 21.559], [7.963, 9.735, 23.523], [5.198, 4.494, 21.754], [1.42, 8.0, 23.149], [-0.052, 0.996, 21.761], [2.363, 0.991, 19.468], [2.668, 8.006, 21.562], [6.496, 2.792, 19.649], [9.589, 8.168, 18.158], [7.918, 0.986, 21.565], [5.198, 7.997, 21.756], [1.172, 9.499, 19.7], [5.012, 2.86, 18.126], [-0.054, 7.999, 21.762], [4.082, 2.745, 22.044], [6.669, 7.99, 23.148], [6.055, 1.044, 17.923], [4.757, 9.997, 16.137], [1.418, 0.999, 23.152], [7.968, 6.234, 23.518], [9.334, 2.744, 22.046], [4.228, 6.209, 16.027], [5.522, 2.742, 23.572], [2.714, 9.751, 23.522], [1.279, 2.755, 19.67], [3.794, 4.548, 18.045], [7.632, 4.523, 19.413], [2.637, 7.754, 16.188], [10.339, 2.908, 18.157], [5.006, 3.228, 15.893], [1.056, 4.476, 17.887], [7.518, 1.009, 19.433], [2.669, 4.497, 21.558], [2.719, 6.249, 23.513], [2.716, 2.752, 23.52], [9.336, 6.243, 22.046], [2.471, 9.191, 14.693], [10.092, 2.15, 16.233], [3.838, 6.289, 19.886], [9.332, 9.746, 22.049], [6.667, 0.989, 23.149], [6.45, 7.982, 17.825], [5.525, 6.243, 23.568], [4.086, 6.246, 22.04], [6.552, 6.294, 19.687], [-0.052, 4.494, 21.76], [1.193, 6.184, 19.942], [9.031, 6.282, 19.891], [1.423, 4.497, 23.147], [4.081, 9.746, 22.047], [5.52, 9.742, 23.575], [2.669, 1.003, 21.565], [4.898, 6.57, 12.742], [3.316, 1.473, 17.752], [1.698, 7.034, 17.795], [7.267, 1.95, 10.492], [10.236, 9.814, 18.633], [2.032, 0.656, 16.011], [9.078, 4.583, 17.991], [7.586, 0.909, 15.098], [8.262, 8.047, 11.72], [6.282, 7.316, 13.493], [8.573, 8.094, 14.646], [2.079, 9.448, 17.191], [7.987, 7.239, 13.238], [2.629, 4.39, 14.603], [6.566, 9.708, 19.677], [10.29, 8.419, 14.679], [3.294, 1.461, 14.704], [4.927, 4.994, 13.527], [0.628, 0.859, 18.232], [2.424, 5.3, 11.938], [3.815, 2.708, 19.902], [5.384, 0.903, 14.72], [4.286, 4.647, 15.162], [9.034, 0.765, 15.985]]}, "run_times": ["melt and quench of 2 cells with the learned potential PET-MAD, 64 runs (168 atoms): 2,099 to 6,248 s each on 4 vCPUs (AMD EPYC, Intel Xeon).", "r²SCAN relaxation, 127 runs (168 atoms): 336 to 10,335 s each on 16 vCPUs (AMD EPYC, Intel Xeon).", "HSE06 single point, 4 runs (168 atoms): 605 to 1,280 s each on 16 vCPUs (AMD EPYC, Intel Xeon)."]}